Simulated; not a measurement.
{"formula": "Ba2MgO3", "space_group": "C2/c", "property": "Seebeck coefficient against doping and temperature", "of": {"carriers": "holes"}, "method": {"name": "Boltzmann equation at a constant relaxation time, on HSE06's bands with spin–orbit coupling, as our own script fitted them to its levels and r²SCAN's", "program": "The DFT code and BoltzTraP2 26.3.1", "known_error": "In our only tests with gaps over 1 eV in r²SCAN, on three oxides and TiCoSb, whose gaps reach 2.2 eV, it fell short of all 14 measured coefficients, typically by a third. Our checks add no k-points between the lines that a note describes, so a value can occasionally be off by several times what they show, above all where many bands cross near an edge, as in a supercell."}, "notes": ["Each mass is that of one parabolic band with as many holes and the same conductivity or Seebeck coefficient.", "The values without an axis are for grains of all orientations side by side. In so low a symmetry the axes are the conductivity's principal ones, which are found anew at each doping and temperature.", "While one sign of carrier conducts, the coefficient depends on how the relaxation time changes with energy, and not on its length. The second set of values has scattering in proportion to the density of states, which in doped crystals missed measurements by more, nearly always falling short, and sometimes had the wrong sign.", "Doping only moves the Fermi level in the static crystal's bands, which is crude at 10²¹ per cm³. Phonon drag and polarons are left out, and whether the crystal can be so doped or so heated isn't calculated.", "The remaining notes are on the crystal's structure and ground state.", "The gap in r²SCAN is typically 20 to 30% too narrow, by our tests."], "caution": "Some of these results are doubtful; see the notes after them.", "values": {"net_doping_per_cm3": [1e+18, 1e+19, 1e+20, 1e+21], "seebeck_coefficient_microvolt_per_K": {"300 K": [684, 486, 294, 134], "600 K": [796, 598, 400, 210], "900 K": [853, 655, 457, 262]}, "seebeck_coefficient_with_scattering_by_density_of_states_microvolt_per_K": {"300 K": [590, 393, 198, 36], "600 K": [709, 511, 313, 125], "900 K": [777, 579, 381, 188]}, "seebeck_coefficient_by_axis_microvolt_per_K": {"best conducting": {"300 K": [675, 478, 286, 122], "600 K": [774, 576, 378, 186], "900 K": [836, 638, 441, 261]}, "second": {"300 K": [683, 485, 293, 142], "600 K": [824, 626, 429, 243], "900 K": [875, 677, 477, 267]}, "third": {"300 K": [715, 518, 326, null], "600 K": [null, null, null, null], "900 K": [null, null, null, null]}}, "conductivity_over_relaxation_time_1e18_per_ohm_m_s": {"300 K": [0.008, 0.08, 0.77, 5.7], "600 K": [0.004, 0.039, 0.39, 3.4], "900 K": [0.0025, 0.025, 0.25, 2.3]}, "conductivity_over_relaxation_time_by_axis_1e18_per_ohm_m_s": {"best conducting": {"300 K": [0.013, 0.13, 1.3, 9.1], "600 K": [0.0058, 0.058, 0.57, 4.8], "900 K": [0.0033, 0.033, 0.33, 3.1]}, "second": {"300 K": [0.0072, 0.071, 0.67, 4.7], "600 K": [0.0039, 0.039, 0.38, 3.5], "900 K": [0.0029, 0.029, 0.29, 2.7]}, "third": {"300 K": [0.0037, 0.037, 0.37, null], "600 K": [null, null, null, null], "900 K": [null, null, null, null]}}, "fermi_level_below_the_valence_band_top_eV": {"300 K": [-0.14, -0.08, -0.02, 0.05], "600 K": [-0.37, -0.25, -0.13, 0.0], "900 K": [-0.62, -0.44, -0.26, -0.08]}, "conductivity_mass_in_electron_masses": {"300 K": [3.5, 3.5, 3.7, 4.9], "600 K": [7.1, 7.1, 7.2, 8.3], "900 K": [11, 11, 11, 12]}, "seebeck_mass_in_electron_masses": {"300 K": [4.4, 4.4, 4.5, 5.2], "600 K": [5.2, 5.2, 5.2, 5.2], "900 K": [5.4, 5.4, 5.4, 5.4]}, "highest_power_factor_over_relaxation_time_1e10_W_per_m_K2_s": {"300 K": 11, "600 K": 15, "900 K": 16}, "doping_at_that_power_factor_per_cm3": {"300 K": 7e+20, "600 K": 1e+21, "900 K": 1e+21}, "seebeck_coefficient_at_that_power_factor_microvolt_per_K": {"300 K": 156, "600 K": 210, "900 K": 262}, "gap_of_these_bands_eV": 5.06}, "structure": {"cell": {"a": 5.905, "b": 11.415, "c": 12.616, "beta": 93}, "sites": [["Ba", "8f", 0.2358, 0.2054, 0.3496], ["Ba", "8f", 0.2417, 0.1064, 0.9247], ["Mg", "8f", 0.2342, 0.4992, 0.8342], ["O", "4e", 0, 0.002, 0.25], ["O", "4e", 0, 0.413, 0.25], ["O", "8f", 0.1758, 0.3319, 0.8677], ["O", "8f", 0.2214, 0.0973, 0.5368]], "relaxed_in": "r²SCAN", "starting_structure": "a calculated one from the Materials Project"}, "ground_state": {"method": "r²SCAN", "program": "dft", "energy_above_hull_meV_per_atom": 31, "magnetic_order": "none"}, "notes_on_the_results": {"notes": ["The bands are r²SCAN's, corrected by a fit to HSE06's own levels at 48 k-points. Near the edges the fit misses a point that is left out of it by about 6 meV, on average.", "The bands have a gap of 5.06 eV.", "The sums count the calculated bands' states within 1.2 eV of the band edges, with BoltzTraP2's limit on the Fermi function's argument (fd._FD_XMAX) set to 60. For the second set, our script finds the mean squared velocity at each energy in bins of 0.005 meV, on up to eight randomly shifted k-meshes.", "BoltzTraP2 interpolated the bands from 400 k-points that symmetry leaves distinct, and misses further points near the edges by about 2 meV. The crystal's lattice planes lie up to 12.6 Å apart, so each k-point near a band edge was put on a line of 12 across the zone, at right angles to those planes. As a check, the sums were repeated with lines of half as many, and with a Fourier series that is smoother from one line to the next, each time with other random shifts. That changes the given tables of Seebeck coefficients and conductivities by 5% or less, with a coefficient's size taken as at least 86 μV/K and at most 500. Any that it changes by over 5%, or doesn't give, is null, as is an axis's coefficient wherever its conductivity is. So is any mass or power factor that rests on one, or itself changes by over 10%, or whose best doping isn't settled.", "The highest power factor is sought among the dopings of 10¹⁷ to 10²¹ per cm³ that give the coefficient the carriers' own sign, and leave the Fermi level within 0.5 eV of the gap. At 600 and 900 K it is still rising at one of those limits."]}, "run_times": {"this_property": ["r²SCAN+SOC single point with band energies, 6 runs (24 atoms, 24 k-points): from 15 s (bands at 6 k-points) to 53 s (bands at 54 k-points) on 16 vCPUs (AMD EPYC), summing to 3.2 min.", "Gaussian-process model of a hybrid's correction to the bands, 4 runs: 1 to 2 s each on 4 vCPUs (AMD EPYC), summing to 7 s.", "HSE06+SOC single point with band energies, 6 runs (24 atoms, 12 k-points, light settings): from 60 s (bands at 6 k-points) to 89 s (bands at 9 k-points) on 32 vCPUs (AMD EPYC), summing to 7.5 min.", "r²SCAN+SOC single point with band energies, 4 runs (24 atoms, 24 k-points, bands at 68 k-points): 70 to 74 s each on 16 vCPUs (Intel Xeon), summing to 4.8 min.", "BoltzTraP2, band interpolation and Boltzmann transport, 3 runs (24 atoms, 32 bands): from 34 s (232 irreducible k-points) to 36 s (400 irreducible k-points) on 4 vCPUs (AMD EPYC), summing to 1.8 min.", "Together these used 6.3 vCPU-hours."]}}